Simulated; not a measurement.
{"formula": "Sc2Rh3In", "space_group": "P-3m1", "property": "electric field gradients and quadrupole couplings", "method": {"name": "r²SCAN", "program": "dft", "known_error": "In our tests on 74 crystals, 83 quadrupole couplings of various elements lay typically 10% from the measured ones, and within 25% four times in five, though small ones can be far off."}, "notes": ["The gradients are for atoms at rest. Vzz is the tensor's principal value of largest size. A coupling is the size of eQVzz/h, for the isotope's tabulated quadrupole moment Q (Stone, IAEA, INDC(NDS)-0833, 2021). A site's number counts its element's sites in the structure's order.", "Spin–orbit coupling is left out, which can move the gradients at and beside In. In our tests it moved some heavy elements' by next to nothing, and Bi's in Bi₂Se₃ by over half."], "caution": "Some of these results are doubtful; see the notes after them.", "values": {"sites": {"Sc1": {"Vzz_1e21_V_per_m2": -0.04, "asymmetry": 0.0, "isotope": "45Sc", "quadrupole_coupling_size_MHz": 0.227, "highest_NQR_line_MHz": 0.049}, "Sc2": {"Vzz_1e21_V_per_m2": 1.05, "asymmetry": 0.0, "isotope": "45Sc", "quadrupole_coupling_size_MHz": 5.58, "highest_NQR_line_MHz": 1.2}, "Sc3": {"Vzz_1e21_V_per_m2": -0.19, "asymmetry": 0.0, "isotope": "45Sc", "quadrupole_coupling_size_MHz": 1.01, "highest_NQR_line_MHz": 0.216}, "Rh1": {"Vzz_1e21_V_per_m2": 3.53, "asymmetry": 0.0}, "Rh2": {"Vzz_1e21_V_per_m2": 1.45, "asymmetry": 0.0}, "Rh3": {"Vzz_1e21_V_per_m2": -2.73, "asymmetry": 0.0}, "In": {"Vzz_1e21_V_per_m2": 0.56, "asymmetry": 0.0, "Vzz_axis": "along c (towards a neighbouring Rh)", "isotope": "115In", "quadrupole_coupling_size_MHz": 10.4, "highest_NQR_line_MHz": 1.74}}}, "structure": {"cell": {"a": 4.53, "c": 11.069}, "sites": [["Sc", "1a", 0, 0, 0], ["Sc", "1b", 0, 0, 0.5], ["Sc", "2d", "1/3", "2/3", 0.1722], ["Rh", "2c", 0, 0, 0.2467], ["Rh", "2d", "1/3", "2/3", 0.4183], ["Rh", "2d", "1/3", "2/3", 0.9196], ["In", "2d", "1/3", "2/3", 0.6673]], "relaxed_in": "r²SCAN", "starting_structure": "a calculated one from the Alexandria database"}, "ground_state": {"method": "r²SCAN", "program": "dft", "energy_above_hull_meV_per_atom": 8, "magnetic_order": "none"}, "notes_on_the_results": {"notes": ["At In, a coarser mesh of k-points changes the gradient by 6%.", "By Löwdin's projections, In's p orbital along the axis of Vzz holds 0.81 electrons, and the two across it 0.82 each on average. These counts move charge from anions to cations, so they compare only between sites with like neighbours, and to about 0.03 electron. In our tests an imbalance of under 0.2 electron followed the gradient poorly.", "At Sc1, Sc2, Sc3, Rh1, Rh2 and Rh3, a coarser mesh of k-points may change the gradient by up to a quarter, or by 0.04 × 10²¹ V/m² where it is small."]}, "run_times": {"this_property": ["r²SCAN single point with electric field gradients (12 atoms, 1,125 k-points): 13 s on 16 vCPUs (AMD EPYC).", "r²SCAN single point with electric field gradients (12 atoms, 605 k-points): 25 s on 4 vCPUs (AMD EPYC).", "r²SCAN single point (12 atoms, 605 k-points): 34 s on 4 vCPUs (AMD EPYC).", "Together these used 7.4 vCPU-minutes."]}}